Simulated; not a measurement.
{"formula": "ZnFe4F12", "space_group": "C2/m", "property": "band gap", "method": {"name": "HSE06, without phonons or spin–orbit coupling", "program": "dft", "known_error": "In our tests on 44 magnetic insulators of 3d metals, HSE06 missed the measured gap, mostly an edge of absorption, by 0.7 eV on average, and was usually too wide."}, "notes": ["Whether the gap is direct is judged in the zone of the magnetic cell, which is twice as large as the crystal's primitive cell and folds its bands.", "The remaining notes are on the crystal's structure and ground state.", "r²SCAN+U can choose the wrong magnetic order, or give one to a crystal that really has none."], "values": {"band_gap_eV": 1.59, "gap_type": "indirect, but nearly direct", "least_direct_gap_eV": 1.61, "sizes_of_the_largest_moments_within_atomic_spheres_μB": {"Fe": 4.09}}, "structure": {"cell": {"a": 10.426, "b": 7.648, "c": 7.387, "beta": 130.47}, "sites": [["Zn", "2a", 0, 0, 0], ["Fe", "4e", 0.25, 0.25, 0], ["Fe", "4f", 0.25, 0.25, 0.5], ["F", "4i", 0.2263, 0, 0.0805], ["F", "4i", 0.2986, 0, 0.5065], ["F", "8j", 0.0215, 0.2032, 0.203], ["F", "8j", 0.1958, 0.195, 0.6956]], "relaxed_in": "r²SCAN+U (U = 2.5 eV on Fe)", "starting_structure": "a calculated one from the Alexandria database"}, "ground_state": {"method": "r²SCAN+U", "program": "dft", "energy_above_hull_meV_per_atom": 56, "band_gap_eV": 0.99, "magnetic_order": "antiferromagnetic"}, "run_times": {"this_property": ["HSE06 single point with band energies (34 atoms, 3×3×3 k-mesh, bands at 9 k-points, spin-polarised): 1.8 min on 32 vCPUs (AMD EPYC)."]}}